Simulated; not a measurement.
{"property": "capture of carriers at a defect's level", "host": "α-Al₂O₃", "formula": "Al2O3", "space_group": "R-3c", "defect": "C on a site of Al next to Zr on a site of Al", "symbol": "C_Al–Zr_Al", "level": "(-1/-2)", "method": "Every value is calculated by DFT, and not measured, in our plane-wave PAW DFT code. Each is under its method's name: the screened hybrid HSE06; DD-r²SCAN, which is r²SCAN with a share of 1/ε∞ = 0.322 of unscreened exact exchange; the middle-range hybrid HISS; or plain r²SCAN, whose gap is too narrow. The cell has 190 sites, on r²SCAN's lattice, with one mean-value k-point and smooth cutoffs centred on 510 eV (HSE06 and HISS) and 540 eV (DD-r²SCAN and r²SCAN). Each charge's start came from a search of many sites, shapes and spins in r²SCAN and HSE06, on an earlier build. HSE06 relaxed those starts. To find two states that a downhill path joins, one charge's structure is then given the other charge and relaxed. Each method relaxed both states at those spins, and followed each along the line through the minima, with closed shells kept unpolarised. Lower electronic states were searched for at both minima's structures, and not at the other points. The points take a looser SCF tolerance than the default, which moved a test's energy by under 0.2 meV. Where the carrier leaves its orbital on the defect, the difference of the two curves is extended as a straight line. Levels have Kumagai and Oba's correction (Phys. Rev. B 89, 195205), and count from that method's own band edges. The ions beyond the cell are added, as a second vibration that a point charge displaces, to the relaxation energies, Huang–Rhys factors, light, barriers and cross-sections. Cross-sections follow Alkauskas, Yan and Van de Walle (Phys. Rev. B 90, 075202), on each method's anharmonic curves. All take HSE06's electron–phonon coupling with the bands within 26 meV of the edge, uncorrected for the cell's charge, and a point charge's Sommerfeld factor at HSE06's harmonic mean mass. That analysis is by our own code. There is no spin–orbit coupling, dispersion term, vibrational entropy or narrowing of the gap by vibrations.", "lab_check": {"result": "This kind missed most of the marks that were set before it was compared with measurements. Only its levels passed. The figures are HSE06's, mostly for Si, Ge and GaN, and no gate oxide or silicon nitride was checked.", "levels": "Passed in HSE06 and DD-r²SCAN, and missed in the other two. 55 of 57 were found, and missed by 0.13 eV on average (10% of the gap), and by up to 0.67. DD-r²SCAN's missed by 0.13, HISS's by 0.18 and r²SCAN's by 0.28. Differences within a host missed by 0.14 eV, which is 90% of their mean size, though those over 0.2 eV had the right sign in 93% of pairs. The only three in oxides (Ga₂O₃ and ZnO) were all about 0.4 eV too shallow (34 to 71% of their depth). HSE06's gaps of GaN and AlN are 8% too narrow, and the other hybrids' 5 to 16% too wide. Oxides' gaps may be further off.", "relaxation_energies": "Missed. 20 were too large by 0.17 eV on average (53% of the measured mean), as an offset and not a factor, and the other hybrids' were larger still. In GaN about 0.07 eV of that comes from how the measured ones are defined. Changes within a host were good to 28%, and those over 0.1 eV had the right sign in 96% of pairs. Ten phonon energies were 37% too low, largely as they leave out the ions beyond the cell.", "light": "Missed. All 16 energies were too low, by 0.45 eV on average (17%; DD-r²SCAN's missed by 12% and HISS's by 11%) and by up to 1.3 in ZnO, though changes over 0.2 eV within a host all had the right sign. Ten widths in GaN were within 11% on average, but their order was unreliable.", "cross_sections": "Missed badly. 30 of 44 got a value. The 16 that release under three times their relaxation energy were off by a median factor of 10, and by up to 10⁵. The other 14 were off by a median factor of about 6,000, and by up to 10¹⁰ or more, nearly all too low, as were all 7 at attractive centres.", "barriers": "Missed. The cross-sections' own had a value for only 11, which missed by 0.02 eV on average, or as much as their size. Of the 16 classical barriers on the curves, 8 were under 0.1 eV, and the rest were 0.12 to 2.3 eV. So a high barrier or a small cross-section here doesn't show that the real capture is slow."}, "known_error": "A random sample, of 69 levels of 25 defects, was repeated in HSE06 in a cell about twice as large, at one k-point. In gaps over 2 eV the levels moved by 0.3% of the gap on average, the relaxation energies by 1.5% of their mean and the barriers by 5% of theirs. In narrower gaps those were 1.3%, 7% and 27%, the last mostly in a few cases. Cross-sections typically moved under twofold, but at worst by over 10⁵ (in Ge). By the later, fuller set of those repeats, about one in nine distances between the minima, and one in seven Huang–Rhys factors, moved by 10% or more. Searching 26 crossings in all coordinates changed their barriers by about 20% of their mean, and lowered 5 by over 0.1 eV. In a small cell, VASP's HSE06 repeated 172 sums of the two relaxation energies to 0.3% of their mean in the wider gaps, and to 0.5% in the narrower. In one more it ended in another electronic state, and was 55% higher. A barrier that rests on an extended curve is rough. Searching 61 defects again, with three times the random moves, found a lower state at 7 of their 183 stable charges (4%).", "definitions": "Q is the mass-weighted distance along the straight line from the higher charge's minimum (x = 0) to the lower's (x = 1). A charge's relaxation energy is its energy at the other's structure above its own minimum. Its phonon energy is from the cell's curvature along Q about that minimum, and its Huang–Rhys factor counts the phonons in its relaxation. A barrier on the curves is the least classical energy at which the two states meet, with the carrier at its band's edge. Tunnelling or a crossing off the line can make a real activation energy far lower, and a repulsive centre's field adds to it. Marcus's is (released − λ)²/4λ, for the mean relaxation energy λ, where the two are within twofold. A capture is inverted if it releases more than the final charge's relaxation energy. Light's energies are vertical ones, between the level and that band's edge. They're given where they lie in the gap and both charges keep the carrier on the defect, and don't show that it glows. A width is at half height, for a Gaussian. It takes one vibration along the line for all those in the cell, and so is narrower than they would give wherever soft and stiff ones both take part. A cross-section is for direct capture by many phonons alone, into one final structure, and is the coefficient over √(3kT/m), with the density-of-states mass. It leaves out capture through excited or hydrogen-like states, other vibrations, Auger capture and light, so a real one can be far larger. The carrier is taken to be in its band, though many oxides trap holes by themselves. A host's atom between the sites, with an empty site beside it, has sometimes just swung aside by about 1 Å, with its bonds whole. A small v is a vacancy.", "notes_with_values_in_HSE06_unless_they_name_another_method": ["Some of these results are doubtful; see the notes after them."], "band_gap_eV": {"HSE06": 8.11, "DD-r²SCAN": 10.15, "HISS": 9.45, "r²SCAN": 7.15}, "level_above_valence_band_eV": {"HSE06": 6.23, "DD-r²SCAN": 7.42, "HISS": 6.95, "r²SCAN": 5.49}, "distance_between_the_minima_u½Å": {"HSE06": 1.64, "DD-r²SCAN": 1.67, "HISS": 1.65, "r²SCAN": 1.66}, "longest_move_of_an_atom_Å": {"HSE06": 0.12, "DD-r²SCAN": 0.11, "HISS": 0.11, "r²SCAN": 0.12}, "part_of_each_relaxation_energy_from_ions_beyond_the_cell_eV": 0.39, "states": [{"charge": -1, "net_spin_μB": 1, "structure_in_HSE06": "One C lies 0.74 Å from a 6-fold site of Al, with 1 O at 1.27 Å and 1 Zr at 2.24 Å. One Zr lies 0.44 Å from a 6-fold site of Al, with 7 O at 1.91 to 2.82 Å and 1 C at 2.24 Å. Those two atoms are 2.24 Å apart.", "relaxation_energy_eV": {"HSE06": 1.26, "DD-r²SCAN": 1.34, "HISS": 1.35, "r²SCAN": 1.21}, "phonon_energy_meV": {"HSE06": 53, "DD-r²SCAN": 54, "HISS": 55, "r²SCAN": 51}, "Huang_Rhys_factor": {"HSE06": 20.0, "DD-r²SCAN": 21.0, "HISS": 21.0, "r²SCAN": 20.0}}, {"charge": -2, "net_spin_μB": 0, "structure_in_HSE06": "One C lies 0.81 Å from a 6-fold site of Al, with 1 O at 1.36 Å and 1 Zr at 2.11 Å. One Zr lies 0.44 Å from a 6-fold site of Al, with 6 O at 1.93 to 2.36 Å and 1 C at 2.11 Å. Those two atoms are 2.11 Å apart.", "relaxation_energy_eV": {"HSE06": 1.23, "DD-r²SCAN": 1.29, "HISS": 1.31, "r²SCAN": 1.19}, "phonon_energy_meV": {"HSE06": 51, "DD-r²SCAN": 52, "HISS": 53, "r²SCAN": 49}, "Huang_Rhys_factor": {"HSE06": 20.0, "DD-r²SCAN": 21.0, "HISS": 21.0, "r²SCAN": 20.0}}], "electron_capture": {"reaction": "C_Al–Zr_Al(-1) + e⁻ → C_Al–Zr_Al(-2)", "centre": "repulsive", "energy_released_eV": {"HSE06": 1.89, "DD-r²SCAN": 2.73, "HISS": 2.49, "r²SCAN": 1.66}, "barrier_on_the_curves_eV": {"r²SCAN": 0.05}, "Marcus's_barrier_eV": {"HSE06": 0.08, "DD-r²SCAN": 0.38, "HISS": 0.25, "r²SCAN": 0.04}, "emitted_light_eV": {"HSE06": 0.66, "DD-r²SCAN": 1.44, "HISS": 1.18, "r²SCAN": 0.47}, "its_width_at_0_K_eV": {"DD-r²SCAN": 0.7, "HISS": 0.7}, "absorbed_light_that_frees_the_carrier_eV": {"HSE06": 3.15, "DD-r²SCAN": 4.07, "HISS": 3.84, "r²SCAN": 2.87}, "doubts_on_the_cross_section": "With the coupling at C_Al–Zr_Al(-1) instead, HSE06 gives 1.1e-18 cm².", "direct_multiphonon_cross_section_at_300_K_cm²": {"HSE06": 2.7e-17, "DD-r²SCAN": 8e-20, "HISS": 8.1e-19, "r²SCAN": 6.5e-17}, "its_range_among_the_hybrids_in_decades": 2.5, "in_HSE06": {"coupling_eV_per_u½Å": 0.072, "coupling_taken_at": "C_Al–Zr_Al(-2)", "Sommerfeld_factor_at_300_K": 0.011, "coefficient_at_300_K_cm³_per_s": 5.1e-10, "cross_section_cm²": {"150 K": 6e-18, "450 K": 6.2e-17}, "its_activation_energy_near_300_K_eV": 0.05}}, "hole_capture": {"reaction": "C_Al–Zr_Al(-2) + h⁺ → C_Al–Zr_Al(-1)", "centre": "attractive", "energy_released_eV": {"HSE06": 6.23, "DD-r²SCAN": 7.42, "HISS": 6.95, "r²SCAN": 5.49}, "barrier_on_the_curves_eV": {"HSE06": "over 2.5", "DD-r²SCAN": "over 2.5", "HISS": "over 2.5", "r²SCAN": "over 2.5"}, "Marcus's_barrier_eV": {"HSE06": "over 2.5", "DD-r²SCAN": "over 2.5", "HISS": "over 2.5", "r²SCAN": "over 2.5"}, "emitted_light_eV": {"HSE06": 4.96, "DD-r²SCAN": 6.08, "HISS": 5.6, "r²SCAN": 4.28}, "its_width_at_0_K_eV": {"HSE06": 0.7, "DD-r²SCAN": 0.72, "HISS": 0.72, "r²SCAN": 0.68}, "absorbed_light_that_frees_the_carrier_eV": {"HSE06": 7.46, "DD-r²SCAN": 8.71, "HISS": 8.26, "r²SCAN": 6.68}, "doubts_on_the_cross_section": "In HSE06 the capture releases over three times its relaxation energy, where one vibration gives far too little, and other routes usually take over. An attractive centre often captures much faster through its hydrogen-like states.", "direct_multiphonon_cross_section_at_300_K_cm²": {"HSE06": "under 1e-24", "DD-r²SCAN": "under 1e-24", "HISS": "under 1e-24", "r²SCAN": "under 1e-24"}, "in_HSE06": {"coupling_eV_per_u½Å": 0.013, "coupling_taken_at": "C_Al–Zr_Al(-1)", "Sommerfeld_factor_at_300_K": 31.0}}, "agreement_between_methods": {"the_level_lies": {"in the gap's upper half": "HSE06, DD-r²SCAN, HISS and r²SCAN"}, "the_lower_barrier_on_the_curves_is": {"the electron's": "HSE06, DD-r²SCAN, HISS and r²SCAN"}, "the_electron's_capture_is": {"inverted": "HSE06, DD-r²SCAN, HISS and r²SCAN"}, "the_hole's_capture_is": {"inverted": "HSE06, DD-r²SCAN, HISS and r²SCAN"}, "range_of_λ_among_the_hybrids_as_percent_of_its_mean": 6}, "atoms_in_HSE06": {"orbital_that_takes_the_carrier": "By Löwdin's projections at x = 0.5 and one k-point, which can make like atoms differ, it has 61% on C1 (mostly p), 18% on Zr1 (mostly d) and 6% on O1 (mostly p), and 0% on the half of the atoms that is furthest from the defect.", "bonds_and_near_distances_that_change_most_Å_from_-1_to_-2": ["O8–Zr1 2.822 → 2.991", "C1–Zr1 2.239 → 2.114", "O1–Al1 2.223 → 2.123", "O1–C1 1.269 → 1.357", "O4–Zr1 2.060 → 2.146", "O1–Al2 2.046 → 1.974"], "columns": "atom | place at x = 0, in Å from the defect's middle | move to x = 1, in Å | moments at x = 0 and 1, in μB | Bader charges likewise", "nearest_atoms": ["C1 | 0.31 -1.01 0.38 | 0.04 0.10 -0.03 | 0.57 0.00 | 0.67 0.16", "Zr1 | -0.31 1.01 -0.38 | 0.08 0.01 0.04 | 0.11 0.00 | 2.63 2.47", "O1 | 1.38 -1.30 1.00 | 0.10 0.01 -0.01 | 0.12 0.00 | -1.53 -1.54", "O2 | 0.61 -0.02 -1.70 | -0.01 -0.01 -0.03 | 0.01 0.00 | -1.53 -1.54", "O3 | -1.18 0.29 1.27 | 0.00 0.02 0.02 | 0.01 0.00 | -1.52 -1.54", "O4 | -2.09 1.54 -1.27 | -0.01 -0.02 0.01 | 0.01 0.00 | -1.63 -1.66", "O5 | 1.24 1.47 0.99 | 0.04 0.09 0.06 | 0.01 0.00 | -1.63 -1.64", "O6 | 0.68 2.81 -1.26 | 0.03 0.03 0.00 | 0.00 0.00 | -1.66 -1.67", "O7 | -1.06 2.75 0.99 | 0.00 0.02 0.02 | 0.00 0.00 | -1.68 -1.68", "Al1 | 2.07 -2.75 -0.54 | -0.07 0.05 0.03 | 0.01 0.00 | 2.59 2.59", "O8 | -1.76 -1.21 -1.36 | -0.05 -0.07 -0.06 | 0.01 0.00 | -1.69 -1.71", "Al2 | 2.11 -2.73 2.27 | -0.01 0.04 -0.03 | 0.01 0.00 | 2.59 2.59"]}, "curves_in_HSE06": {"columns": "x | Q in u½Å | the cell's energy in eV above its own minimum, of C_Al–Zr_Al(-1) | of C_Al–Zr_Al(-2). Brackets mark a point that the curve leaves out, as one charge's electrons are changing their state there or before it, and a dash one that wasn't obtained.", "points": ["-1.67 | -2.74 | 2.605 | (5.621)", "-1.23 | -2.02 | 1.405 | 4.064", "-0.81 | -1.34 | 0.605 | 2.713", "-0.40 | -0.65 | 0.143 | 1.621", "0.00 | 0.00 | 0.000 | 0.833", "0.25 | 0.41 | 0.055 | 0.470", "0.50 | 0.82 | 0.220 | 0.210", "0.75 | 1.23 | 0.492 | 0.053", "1.00 | 1.64 | 0.870 | 0.000", "1.41 | 2.31 | 1.710 | 0.142", "1.84 | 3.02 | 2.894 | 0.604", "2.28 | 3.74 | 4.395 | 1.403", "2.73 | 4.49 | 6.285 | 2.604"]}, "host_crystal": {"primitive_cell_Å": ["-4.7596 0.0000 0.0000", "2.3798 -4.1219 0.0000", "-2.3798 1.3740 4.3321"], "supercell_matrix": [[-2, -3, -1], [0, 2, -1], [3, 0, -1]], "nearest_image_Å": 12.7, "means_over_directions_in_r²SCAN": {"optical_permittivity": 3.1, "static_permittivity": 10.1, "mean_longitudinal_optical_phonon_meV": 108}, "masses_of_one_band_and_valley_in_HSE06": {"electron": {"density_of_states": 0.38, "harmonic_mean": 0.38}, "hole": {"density_of_states": 2.1, "harmonic_mean": 0.9}}}, "notes_on_the_results": {"notes_with_values_in_HSE06_unless_they_name_another_method": ["C_Al–Zr_Al(-1) is never the lowest charge (a negative U), by at least 0.39 eV: 0 and -2 are equal at 5.79 eV from the valence band's edge.", "This C_Al–Zr_Al(-2) lies 0.83 eV above the lowest that was found at that charge, and so is metastable. The level between the two charges' lowest states is at 5.40 eV from the valence band's edge.", "The search for starts, in HSE06 or r²SCAN, met a state a little under its own lowest C_Al–Zr_Al(-2), at this charge or another, in which the host had rearranged further or another defect had formed. That state wasn't taken as a start.", "At its own structure C_Al–Zr_Al(-2) has a lower electronic state than the one whose values are given: by 0.12 eV in DD-r²SCAN (net spin 0 μB), 0.05 eV in HISS (net spin 0 μB) and 0.05 eV in r²SCAN (net spin 0 μB).", "At the other charge's structure C_Al–Zr_Al(-2) has a lower electronic state than the one whose values are given: by 0.12 eV in DD-r²SCAN (net spin 0 μB), 0.05 eV in HISS (net spin 0 μB) and 0.06 eV in r²SCAN (net spin 0 μB)."]}, "run_times": ["HSE06 relaxation and search for lower electronic states in our DFT code, 4 runs (190 atoms): 24 to 30 s each on one H100.", "HSE06 in our DFT code: both charges' relaxations, the points of both curves, and the searches for lower electronic states (190 atoms): 223 s on one H100.", "HSE06 relaxation of the perfect supercell, and band edges in the primitive cell, in our DFT code (190 atoms): 22 s on one H200.", "HSE06 electron–phonon couplings with the band edges in our DFT code (190 atoms): 107 s on one H100.", "DD-r²SCAN in our DFT code: both charges' relaxations, the points of both curves, and the searches for lower electronic states (190 atoms): 415 s on one H100.", "DD-r²SCAN relaxation of the perfect supercell, and band edges in the primitive cell, in our DFT code (190 atoms): 14 s on one H200.", "HISS in our DFT code: both charges' relaxations, the points of both curves, and the searches for lower electronic states (190 atoms): 469 s on one H100.", "HISS relaxation of the perfect supercell, and band edges in the primitive cell, in our DFT code (190 atoms): 28 s on one H200.", "r²SCAN in our DFT code: both charges' relaxations, the points of both curves, and the searches for lower electronic states (190 atoms): 1,507 s on 32 vCPUs (AMD EPYC 9755).", "r²SCAN relaxation of the perfect supercell, and band edges in the primitive cell, in our DFT code (190 atoms): 12 s on 32 vCPUs (AMD EPYC)."]}